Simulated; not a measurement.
{"formula": "Y2FeB", "space_group": "R3m", "property": "magnetic moments under pressure", "method": {"name": "r²SCAN+rVV10, from cells of slightly less and more volume with the shape and atoms relaxed, at 0 K", "program": "dft", "known_error": "In our tests of r²SCAN on three strongly magnetic metals, the net moment's fall with pressure was within 12% of the measured one in two of them, but three times too small in YFe₂, and in 29 crystals whose d ln m/d ln V was 1 or more, another meta-GGA found no magnetic order in half, and typically differed by a factor of two in the rest."}, "notes": ["Its molecules, chains or layers are only weakly bound to one another, so the modulus, and any slope per GPa, is rough.", "The remaining notes are on the crystal's structure and ground state.", "r²SCAN puts the magnetic metals Cr, Fe and Co too low in energy beside many of their compounds, so one that has been made can seem unstable, most of all where that element is among its competing phases.", "r²SCAN+rVV10 can give a metal moments that are too large, or that the real one lacks, and can choose the wrong order."], "structure": {"cell": {"a": 3.645, "c": 21.155}, "sites": [["Y", "3a", 0, 0, 0], ["Y", "3a", 0, 0, 0.1751], ["Fe", "3a", 0, 0, 0.4199], ["B", "3a", 0, 0, 0.7554]], "relaxed_in": "r²SCAN+rVV10", "starting_structure": "a calculated one from the Alexandria database"}, "values": {"log_moment_slope_with_log_volume": 1.61, "hydrostatic_bulk_modulus_GPa": 59.9}, "ground_state": {"method": "r²SCAN+rVV10", "program": "dft", "energy_above_hull_meV_per_atom": 126, "magnetic_order": "ferromagnetic"}, "notes_on_the_results": {"notes": ["With 2% less and more volume (steps of 0.02 in ln V), and the shape and atoms relaxed, in the same magnetic order, the pressure changes by +1.26 and −1.14 GPa, which is a bulk modulus of 59.9 GPa. Each 1% of volume changes a by 0.29% and c by 0.43%.", "The integral of the spin density's size, which is 0.73 μB per atom, changes by −3.34% when squeezed and by +3.11% when stretched, so d ln m/d ln V is 1.61. The net moment changes by −0.007 and +0.010 μB per formula unit."]}, "run_times": {"this_property": ["r²SCAN+rVV10 relaxation in a fixed cell, 5 runs (4 atoms, 2,916 k-points, spin-polarised): from 35 s (1 step) to 78 s (4 steps) on 16 vCPUs (Intel Xeon), summing to 4.2 min."]}}